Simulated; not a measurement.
{"formula": "KAuH2", "space_group": "Pnma", "property": "spin–orbit splittings at the band edges", "method": {"name": "r²SCAN with spin–orbit coupling", "program": "dft", "known_error": "In our tests on 11 semiconductors with no atom heavier than tellurium, r²SCAN's split-off energies were typically 5% under the measured ones (in Carrier and Wei, arXiv:cond-mat/0403409), while its gaps are usually too narrow, and its spin splittings have had only one test against measurement (Sakano et al., arXiv:1205.3005)."}, "notes": ["The bands, and so the gap, were made self-consistent with spin–orbit coupling, with no atom moved.", "The crystal has an inversion, which with time reversal keeps every level twofold, so no band's spins are split.", "Coordinates of k are in the reciprocal axes of the conventional cell.", "The remaining notes are on the crystal's structure and ground state.", "The gap in r²SCAN is typically 20 to 30% too narrow, by our tests.", "With spin–orbit coupling a gap in r²SCAN is usually too narrow, so it needn't be nearer the real one than the gap without."], "values": {"r²SCAN_gap_without_the_coupling_eV": 2.6, "r²SCAN_gap_with_the_coupling_eV": 2.47, "valence_top_at": "near k = (0, 0.15, 0)", "conduction_bottom_at": "near k = (0, 0.42, 0)", "valence_spin_splitting_meV": 0, "valence_spin_splitting_coefficient_α_eV_Å": 0, "conduction_spin_splitting_meV": 0, "conduction_spin_splitting_coefficient_α_eV_Å": 0}, "structure": {"cell": {"a": 12.367, "b": 4.555, "c": 5.536}, "sites": [["K", "4c", 0.1383, 0.25, 0.021], ["Au", "4c", 0.4101, 0.25, 0.986], ["H", "4c", 0.3536, 0.25, 0.2547], ["H", "4c", 0.4545, 0.25, 0.7082]], "relaxed_in": "r²SCAN", "starting_structure": "a calculated one from the Open Quantum Materials Database"}, "ground_state": {"method": "r²SCAN", "program": "dft", "energy_above_hull_meV_per_atom": 22, "magnetic_order": "none"}, "notes_on_the_results": {"notes": ["Without the coupling, neither edge is a threefold level that lies clear of the other bands, so no split-off energy is given.", "The remaining notes are on the crystal's structure and ground state.", "The crystal lies 22 meV per atom above another structure of this formula, one from our own calculations in space group I4/mcm."]}, "run_times": {"this_property": ["r²SCAN+SOC single point with band energies (16 atoms, 32 k-points, with a search for the band edges over many further k-points): 16 s on 16 vCPUs (Intel Xeon)."]}}